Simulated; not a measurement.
{"formula": "Ag8SF6", "space_group": "R-3", "property": "dielectric response", "method": {"name": "r²SCAN perturbation theory, at 0 K", "program": "dft", "known_error": "In our tests against measurements, in r²SCAN, electronic permittivities over 5, in transition metals' compounds, were typically 16% too high (12 crystals), and static ones under 20 in those compounds were 13% off (10, mostly measured at room temperature)."}, "notes": ["In our tests on crystals that have gaps under 1.5 eV and no Pb or Bi, the electronic permittivity was up to 40% off.", "The indices and the reflectance, at normal incidence, hold well below the gap and above the vibrations, and the polarisability is by Clausius and Mossotti's relation. A single permittivity is a mean over directions, and the single index and the reflectance follow from the mean electronic permittivity. The principal indices are listed lowest first, and the birefringence is their spread.", "Tensors have x along a and y in the plane of a and b, and a Born tensor is that of the atom at its site's listed position, with a row for each direction of the field. An element's sites are numbered in the structure's order.", "The listed frequencies are harmonic, at Γ and transverse, with each degenerate set given once. Stability away from Γ wasn't calculated.", "The remaining notes are on the crystal's structure and ground state.", "r²SCAN puts Cu's and Ag's filled d levels too high, so such a compound's gap is typically 1 to 2 eV too narrow, and can close."], "caution": "Some of these results are doubtful; see the notes after them.", "structure": {"cell": {"a": 9.151, "c": 9.879}, "sites": [["Ag", "6c", 0, 0, 0.3502], ["Ag", "18f", 0.0204, 0.2249, 0.1441], ["S", "3a", 0, 0, 0], ["F", "18f", 0.0227, 0.2583, 0.6162]], "relaxed_in": "r²SCAN", "starting_structure": "a calculated one from the Alexandria database"}, "values": {"static_permittivity": 12.1, "electronic_permittivity": 5.96, "ionic_permittivity": 6.14, "refractive_index": 2.44, "principal_refractive_indices": [2.425, 2.425, 2.473], "birefringence": 0.048, "reflectance_below_the_gap": 0.175, "electronic_polarisability_Å3_per_formula_unit": 35.5, "static_permittivity_tensor": [[11.1, 0, 0], [0, 11.1, 0], [0, 0, 14.1]], "electronic_permittivity_tensor": [[5.88, 0, 0], [0, 5.88, 0], [0, 0, 6.12]], "born_charges_e": [{"site": "Ag1", "mean": 1.45, "tensor": [[1.57, 0.08, 0], [-0.08, 1.57, 0], [0, 0, 1.21]]}, {"site": "Ag2", "mean": 1.05, "tensor": [[0.97, -0.05, -0.09], [-0.19, 1.17, 0.3], [-0.24, 0.37, 1.01]]}, {"site": "S", "mean": -0.85, "tensor": [[-0.73, 0.14, 0], [-0.14, -0.73, 0], [0, 0, -1.08]]}, {"site": "F", "mean": -1.39, "tensor": [[-1.23, -0.01, -0.25], [0.23, -1.71, 0.24], [-0.42, 0.31, -1.23]]}], "infrared_active_frequencies_cm-1": [27, 33, 62, 66, 81, 124, 134, 134, 215, 222, 270, 285, 344, 353], "permittivity_that_each_adds": [0.68, 0.08, 1.49, 0.08, 0.38, 0.47, 0.46, 0.95, 0.59, 0.01, 0.42, 0.0, 0.3, 0.25], "other_optical_frequencies_cm-1": [44, 52, 65, 66, 94, 106, 118, 128, 156, 169, 230, 240, 325, 330], "highest_polar_longitudinal_frequency_cm-1": 375}, "ground_state": {"method": "r²SCAN", "program": "dft", "energy_above_hull_meV_per_atom": 11, "magnetic_order": "none"}, "notes_on_the_results": {"notes": ["The k-mesh may be coarse for the vibrations. It wasn't refined further, since a small error in their forces would change the static permittivity by under 4%.", "The least direct gap is only 0.51 eV in r²SCAN, whose gaps are usually too narrow, so the electronic permittivity and the figures that grow with it may be too large. In our tests r²SCAN's ε∞ was 7% above measurement in GaAs, but 29% in Cu₂O, whose band edge has d states.", "Of the 6.14 that the ions add to the mean permittivity, 1.49 comes from the vibration at 62 cm⁻¹ (kinetic energy 83% Ag and 16% F), 0.95 from that at 134 cm⁻¹ (67% F and 31% Ag) and 0.68 from that at 27 cm⁻¹ (87% Ag and 12% F). The polar vibrations' mean frequency, weighted by what each adds and taken over inverse squares, is 62 cm⁻¹.", "The lowest optical vibration's kinetic energy is 87% Ag and 12% F, and the highest one's 74% F, 15% Ag and 10% S.", "The structure's symmetry forbids piezoelectricity."]}, "run_times": {"this_property": ["r²SCAN DFPT Γ-point phonons, permittivity and Born charges with their ground state (15 atoms, 160 k-points, further k-points of its own for the field's response): 5.8 min on 16 vCPUs (Intel Xeon)."]}}